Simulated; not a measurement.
{"formula": "MgTi2Pt2CuZn2", "space_group": "P-4m2", "property": "electric field gradients and quadrupole couplings", "method": {"name": "r²SCAN", "program": "dft", "known_error": "These runs use's own PAW data, which differ from the ground state's."}, "notes": ["The gradients are for atoms at rest. Vzz is the tensor's principal value of largest size. A coupling is the size of eQVzz/h, for the isotope's tabulated quadrupole moment Q (Stone, IAEA, INDC(NDS)-0833, 2021). A site's number counts its element's sites in the structure's order.", "Spin–orbit coupling is left out, which can move the gradients at and beside Pt. In our tests it moved some heavy elements' by next to nothing, and Bi's in Bi₂Se₃ by over half."], "caution": "Some of these results are doubtful; see the notes after them.", "values": {"sites": {"Mg": {"Vzz_1e21_V_per_m2": 0.09, "asymmetry": 0.0, "isotope": "25Mg", "quadrupole_coupling_size_MHz": 0.445, "highest_NQR_line_MHz": 0.134}, "Ti": {"Vzz_1e21_V_per_m2": 0.1, "asymmetry": 0.55, "isotope": "49Ti", "quadrupole_coupling_size_MHz": 0.618, "highest_NQR_line_MHz": 0.128}, "Pt1": {"Vzz_1e21_V_per_m2": 13.0, "asymmetry": 0.0, "Vzz_axis": "along c"}, "Pt2": {"Vzz_1e21_V_per_m2": -12.2, "asymmetry": 0.0, "Vzz_axis": "along c"}, "Cu": {"Vzz_1e21_V_per_m2": 1.11, "asymmetry": 0.0, "isotope": "63Cu", "quadrupole_coupling_size_MHz": 5.89, "highest_NQR_line_MHz": 2.94}, "Zn": {"Vzz_1e21_V_per_m2": -0.4, "asymmetry": 0.06, "isotope": "67Zn", "quadrupole_coupling_size_MHz": 1.17, "highest_NQR_line_MHz": 0.35}}}, "structure": {"cell": {"a": 4.353, "c": 6.201}, "sites": [["Mg", "1a", 0, 0, 0], ["Ti", "2g", 0, 0.5, 0.2651], ["Pt", "1b", 0.5, 0.5, 0], ["Pt", "1d", 0, 0, 0.5], ["Cu", "1c", 0.5, 0.5, 0.5], ["Zn", "2g", 0, 0.5, 0.7426]], "relaxed_in": "r²SCAN", "starting_structure": "a calculated one from the Open Quantum Materials Database"}, "ground_state": {"method": "r²SCAN", "program": "dft", "energy_above_hull_meV_per_atom": 71, "magnetic_order": "none"}, "notes_on_the_results": {"notes": ["By Löwdin's projections in the DFT code, Pt1's d orbitals hold 9.08 electrons, and dxy + dx²−y² − (dxz + dyz)/2 − dz² is 0.00, with z along the axis of Vzz; Pt2's d orbitals hold 9.04 electrons, and dxy + dx²−y² − (dxz + dyz)/2 − dz² is +0.01, with z along the axis of Vzz. These counts move charge from anions to cations, so they compare only between sites with like neighbours, and to about 0.03 electron. A positive imbalance makes Vzz more positive, but uneven p orbitals, which aren't counted, often outweigh it.", "The gradient at Pt1 and Pt2 is what is left of large parts that cancel.", "At Mg, Ti, Cu and Zn, a coarser mesh of k-points may change the gradient by up to a quarter, or by 0.04 × 10²¹ V/m² where it is small.", "We haven't compared a gradient at Pt1 and Pt2 with measurement, so the known error doesn't cover it."]}, "run_times": {"this_property": ["r²SCAN single point with electric field gradients (8 atoms, 3,380 k-points): 1.9 min on 4 vCPUs (Intel Xeon).", "r²SCAN single point with electric field gradients on a coarser k-mesh as a check (8 atoms, 1,620 k-points): 76 s on 4 vCPUs (Intel Xeon).", "r²SCAN single point (8 atoms, 720 k-points): 37 s on 4 vCPUs (AMD EPYC).", "Together these used 15 vCPU-minutes."]}}